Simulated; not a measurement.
{"formula": "Zr4FeSi", "space_group": "P4/mcc", "property": "magnetic ordering temperature, exchange couplings and magnons", "method": {"name": "r²SCAN linear response, with a classical Monte Carlo", "program": "The DFT code and UppASD 6.0.2"}, "notes": ["The spins are turned slightly, with all the electrons free to relax, and the energy is mapped on E = −Σ J e·e over pairs of unit vectors, so a positive J favours parallel spins.", "The Curie–Weiss temperature is much rougher than an ordering temperature, and can have the wrong sign where couplings compete.", "A coupling's neighbours are the number of such pairs that an atom of its first site has, on average.", "The remaining notes are on the crystal's structure and ground state.", "r²SCAN puts the magnetic metals Cr, Fe and Co too low in energy beside many of their compounds, so one that has been made can seem unstable, most of all where that element is among its competing phases.", "r²SCAN can give a metal moments that are too large, or that the real one lacks, and can choose the wrong order."], "caution": "Some of these results are doubtful; see the notes after them.", "structure": {"cell": {"a": 6.635, "c": 5.268}, "sites": [["Zr", "8m", 0.1588, 0.3376, 0], ["Fe", "2a", 0, 0, 0.25], ["Si", "2c", 0.5, 0.5, 0.25]], "relaxed_in": "r²SCAN", "starting_structure": "a calculated one from the Alexandria database"}, "values": {"curie_temperature_K": 509, "mean_field_temperature_K": 778, "curie_weiss_temperature_K": 778, "model_keeps_the_order": true, "magnon_bandwidth_meV": 356, "mean_spins_by_hirshfeld_partitioning_μB": {"Fe": 2.04}, "chief_couplings": [{"pair": "Fe–Fe", "distance_Å": 2.63, "neighbours": 2, "J_meV": 69.7}, {"pair": "Fe–Fe", "distance_Å": 5.27, "neighbours": 2, "J_meV": 6.6}, {"pair": "Fe–Fe", "distance_Å": 6.63, "neighbours": 4, "J_meV": -5.7}, {"pair": "Fe–Fe", "distance_Å": 7.14, "neighbours": 8, "J_meV": 4.4}, {"pair": "Fe–Fe", "distance_Å": 8.47, "neighbours": 8, "J_meV": 1.5}]}, "ground_state": {"method": "r²SCAN", "program": "dft", "energy_above_hull_meV_per_atom": 78, "magnetic_order": "ferromagnetic"}, "notes_on_the_results": {"notes": ["In this calculation it is a metal. The moment on Zr (0.30 μB) counts as induced, and not as a spin. Induced moments are by Hirshfeld's partitioning. The spins of Fe are given the atoms' own moments, by Hirshfeld's partitioning, since the DFT code's figure for the moment that turns with each is much smaller, or of the other sign. The magnons depend on that choice, and are rough.", "All of one atom's couplings add up to: Fe +201 meV. The model fades them out between 12 and 24 Å, and each sum is of the faded ones, though the chief couplings are given whole.", "In the model this order is stable against every small turn, so no spiral, canting or other order lies lower.", "The magnons are from linear spin-wave theory without anisotropy, and the stiffness D of ħω = Dq² is 2620 meV Å², the geometric mean of three principal values that run from 2200 to 3700. That is an exchange stiffness A of 7.5 pJ/m. The stiffness is for the crystal's own net moment, which is 0.41 times the sum of the model's spins. With the two so far apart, neither stiffness is given as a value. The higher magnons would be broadened by the electrons' spin flips.", "The response is on a k-mesh of 432 points, with a smearing of 0.1 eV.", "A metal's distant couplings converge slowly. In our test on 142 metals of up to 16 atoms, by the force theorem, a k-mesh 1.5 times as fine, with the couplings faded out by 36 Å, changed the mean-field temperature by a median 1%. It changed those stiffnesses and magnon speeds that we would give as values by a median 3%, and one in ten by over 14%, and it reversed the order's stability against small turns in 9 of the metals."]}, "run_times": {"this_property": ["r²SCAN single point (12 atoms, 72 k-points, spin-polarised, light settings): 12 s on 4 vCPUs (AMD EPYC).", "r²SCAN single point with exchange couplings (12 atoms, 432 k-points, spin-polarised): 13 min on 8 vCPUs (Intel Xeon).", "UppASD, classical Heisenberg Monte Carlo temperature scan with the model's ground state and spin waves (2 spins and 502 couplings per cell, supercells of some thousands of spins): 4.4 min on 2 vCPUs (AMD EPYC).", "Together these used 1.9 vCPU-hours."]}}